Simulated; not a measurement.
{"material": "monolayer ZrSe₂ on RuAl(110)", "family": "contacts to monolayer semiconductors", "design": {"channel": "ZrSe2", "contact": "RuAl", "face": null}, "system": "monolayer ZrSe₂ on RuAl(110)", "channel": "ZrSe₂", "contact": "RuAl", "contact_structure": "B2", "contact_face": "(110)", "method": "One unstrained sheet on a slab of the contact, relaxed in r²SCAN+rVV10 by our DFT code, with 0.1 eV of Gaussian smearing, from a structure that the learned potential PET-MAD had chosen and relaxed. The free sheet's HSE06 band edges, with spin–orbit shifts from r²SCAN in VASP, are placed by the electrostatic potential at the sheet's innermost atoms. The values are the cells' weighted mean.", "check_against_measurements": {"summary": "Against published spectra of 18 monolayers on clean conductors (such as those of Bruix et al.), hole barriers were 0.20 eV off (root mean square, and 0.64 at worst), and the change from one channel to another 0.13 eV off, while three monolayer transistors' electron barriers (Xing et al. and Liu et al.) were 0.16 to 0.63 eV under the calculated ones. The change from one contact to another is much less sure: in those spectra it was 0.23 eV off, no better than predicting no change (0.20), and in devices, mostly of thicker flakes that were calculated as one sheet, it was 0.34 eV off against 0.42, a gain that rests on one laboratory's series, with only 5 of 14 large calculated changes measured at half their size or more. One more measured contact gave no result, as its relaxation didn't settle. A later comparison, with one spectrum each of MoSSe, WSSe, PtTe₂, phosphorene, arsenene and PbI₂ (such as that of Sakano et al.), was worse: their hole barriers were 0.38 eV off (0.73 for phosphorene), and a change of channel 0.41 eV, against 0.73 for predicting none. Beyond those, only the dichalcogenides of Mo and W, PtSe₂, InSe and GaSe were compared. The other properties, the metallic compounds and most of the other contacts weren't.", "properties": {"electron barrier": {"bar": "missed, with an error of 0.23 eV in a change of contact in spectra, against 0.20 for predicting no change, though it met the bar in devices and, over all the spectra, for a change of channel", "least_change_taken_as_resolved": "0.45 eV"}, "hole barrier": {"bar": "missed, with an error of 0.23 eV in a change of contact in spectra, against 0.20 for predicting no change, though it met the bar in devices and, over all the spectra, for a change of channel", "least_change_taken_as_resolved": "0.45 eV"}}, "failed": {"a barrier's change between two contacts, against spectra": "an error in a change of 0.23 eV, against a bar of 0.40 and 0.20 for predicting no change, though it beat that against devices"}}, "limits": "This is an ideal, clean and static contact to an undoped sheet, unlike a metal that is evaporated straight onto one. The free sheet's edges are moved rigidly, which leaves out the contact's screening of the gap and the mixing of their states. Barriers read from transistors can be far lower. Only pure Fe, Co and Ni have spin, and no charge density wave is looked for, though a contact's free top layer can relax into one. The sheet can shift one thin slab's work function by up to about 0.3 eV.", "caution": "Some of these results are doubtful; see the notes after them.", "definitions": "The electron barrier is the sheet's conduction edge less the Fermi level, and the hole barrier the Fermi level less its valence edge. The spacing is between the two facing planes of atoms. The work of separation parts the two without letting either relax.", "free_sheet": {"structure": "1T", "lattice_A": [3.792, 3.792], "ionisation_energy_eV": 6.015, "electron_affinity_eV": 4.972}, "values": {"electron_barrier_eV": 0.355, "hole_barrier_eV": 0.687, "work_function_of_slab_underside_eV": 4.847, "vacuum_level_change_on_adding_sheet_eV": 0.207, "rigid_work_of_separation_J_per_m2": 1.394, "spacing_between_outer_planes_A": 2.325}, "cells": [{"contact_thickness": "5 planes", "contact_strains": [0.0246, -0.0297], "area_A2": 99.64, "weight": 0.5, "values": {"electron_barrier_eV": 0.357, "hole_barrier_eV": 0.685, "work_function_of_slab_underside_eV": 4.849, "vacuum_level_change_on_adding_sheet_eV": 0.205, "rigid_work_of_separation_J_per_m2": 1.412, "spacing_between_outer_planes_A": 2.321}, "largest_force_eV_per_A": 0.036, "structure_from_learned_potential": {"cell_A": [[-1.896, 9.853, 0.0], [-9.481, -3.284, 0.0], [0.0, 0.0, 27.985]], "symbols": ["Zr", "Se", "Se", "Zr", "Se", "Se", "Zr", "Se", "Se", "Zr", "Se", "Se", "Zr", "Se", "Se", "Zr", "Se", "Se", "Zr", "Se", "Se", "Zr", "Se", "Se", "Ru", "Ru", "Ru", "Ru", "Ru", "Ru", "Ru", "Ru", "Al", "Al", "Al", "Al", "Al", "Al", "Al", "Al", "Ru", "Ru", "Ru", "Ru", "Ru", "Ru", "Ru", "Ru", "Al", "Al", "Al", "Al", "Al", "Al", "Al", "Al", "Ru", "Ru", "Ru", "Ru", "Ru", "Ru", "Ru", "Ru", "Al", "Al", "Al", "Al", "Al", "Al", "Al", "Al", "Ru", "Ru", "Ru", "Ru", "Ru", "Ru", "Ru", "Ru", "Al", "Al", "Al", "Al", "Al", "Al", "Al", "Al", "Ru", "Ru", "Ru", "Ru", "Ru", "Ru", "Ru", "Ru", "Al", "Al", "Al", "Al", "Al", "Al", "Al", "Al"], "positions_A": [[-12.831, 5.526, 19.463], [-12.792, 7.73, 20.959], [-10.923, 6.541, 17.849], [-14.652, 8.702, 19.295], [-14.631, 10.885, 20.938], [-12.755, 9.983, 17.658], [-8.939, 5.479, 19.384], [-9.003, 7.678, 20.909], [-7.009, 6.499, 17.663], [-10.905, 8.766, 19.357], [-10.815, 10.953, 20.976], [-9.099, 9.893, 17.74], [-12.718, 12.089, 19.503], [-12.754, 14.296, 20.985], [-10.857, 13.112, 17.788], [-5.109, 5.53, 19.464], [-5.27, 7.71, 20.953], [-3.21, 6.652, 17.853], [-7.162, 8.711, 19.267], [-7.046, 10.913, 20.848], [-5.278, 9.761, 17.624], [-8.964, 12.066, 19.381], [-8.945, 14.251, 20.944], [-6.984, 13.242, 17.769], [-4.713, -1.646, 15.775], [-8.77, -0.356, 15.671], [0.049, -0.003, 15.469], [-3.994, 1.179, 15.503], [-8.115, 2.537, 15.518], [-3.326, 3.991, 15.545], [-7.368, 5.43, 15.454], [-2.644, 6.929, 15.479], [-4.969, 6.143, 15.318], [-7.118, -2.421, 15.306], [-9.756, 4.531, 15.344], [-2.294, -0.86, 15.316], [-6.382, 0.429, 15.3], [-1.616, 1.992, 15.307], [-5.756, 3.304, 15.307], [-0.983, 4.948, 15.312], [-4.622, 7.595, 13.313], [-6.755, -1.026, 13.313], [-9.362, 5.953, 13.313], [-2.015, 0.616, 13.313], [-6.044, 1.847, 13.313], [-1.304, 3.49, 13.313], [-5.333, 4.721, 13.313], [-10.073, 3.079, 13.313], [-2.963, 5.542, 13.349], [-6.992, 6.774, 13.349], [-7.703, 3.9, 13.349], [-2.252, 8.416, 13.349], [-4.385, -0.205, 13.349], [-9.125, -1.847, 13.349], [-3.674, 2.668, 13.349], [-8.414, 1.026, 13.349], [-2.607, 6.979, 11.214], [-6.636, 8.211, 11.214], [-7.348, 5.337, 11.214], [-11.377, 6.568, 11.214], [-4.029, 1.232, 11.214], [-8.77, -0.41, 11.214], [-3.318, 4.105, 11.214], [-8.059, 2.463, 11.214], [-10.429, 1.642, 11.205], [-4.977, 6.158, 11.205], [-5.688, 3.284, 11.205], [-9.718, 4.516, 11.205], [-4.266, 9.032, 11.205], [-9.007, 7.39, 11.205], [-1.659, 2.053, 11.205], [-6.4, 0.41, 11.205], [-10.073, 3.079, 9.106], [-4.622, 7.595, 9.106], [-5.333, 4.721, 9.106], [-9.362, 5.953, 9.106], [-2.015, 0.616, 9.106], [-6.755, -1.026, 9.106], [-1.304, 3.49, 9.106], [-6.044, 1.847, 9.106], [-8.414, 1.026, 9.093], [-2.963, 5.542, 9.093], [-3.674, 2.668, 9.093], [-7.703, 3.9, 9.093], [-2.252, 8.416, 9.093], [-6.992, 6.774, 9.093], [-9.125, -1.847, 9.093], [-4.385, -0.205, 9.093], [-8.059, 2.463, 7.0], [-2.607, 6.979, 7.0], [-3.318, 4.105, 7.0], [-7.348, 5.337, 7.0], [0.0, 0.0, 7.0], [-4.74, -1.642, 7.0], [-8.77, -0.41, 7.0], [-4.029, 1.232, 7.0], [-6.4, 0.41, 7.018], [-0.948, 4.926, 7.018], [-1.659, 2.053, 7.018], [-5.688, 3.284, 7.018], [-9.718, 4.516, 7.018], [-4.977, 6.158, 7.018], [-7.111, -2.463, 7.018], [-2.37, -0.821, 7.018]]}, "structure_after_dft": {"cell_A": [[-1.896, 9.853, 0.0], [-9.481, -3.284, 0.0], [0.0, 0.0, 27.985]], "symbols": ["Zr", "Se", "Se", "Zr", "Se", "Se", "Zr", "Se", "Se", "Zr", "Se", "Se", "Zr", "Se", "Se", "Zr", "Se", "Se", "Zr", "Se", "Se", "Zr", "Se", "Se", "Ru", "Ru", "Ru", "Ru", "Ru", "Ru", "Ru", "Ru", "Al", "Al", "Al", "Al", "Al", "Al", "Al", "Al", "Ru", "Ru", "Ru", "Ru", "Ru", "Ru", "Ru", "Ru", "Al", "Al", "Al", "Al", "Al", "Al", "Al", "Al", "Ru", "Ru", "Ru", "Ru", "Ru", "Ru", "Ru", "Ru", "Al", "Al", "Al", "Al", "Al", "Al", "Al", "Al", "Ru", "Ru", "Ru", "Ru", "Ru", "Ru", "Ru", "Ru", "Al", "Al", "Al", "Al", "Al", "Al", "Al", "Al", "Ru", "Ru", "Ru", "Ru", "Ru", "Ru", "Ru", "Ru", "Al", "Al", "Al", "Al", "Al", "Al", "Al", "Al"], "positions_A": [[-12.808, 5.563, 19.494], [-12.811, 7.791, 20.911], [-10.929, 6.514, 17.835], [-14.673, 8.703, 19.201], [-14.621, 10.883, 20.919], [-12.76, 10.075, 17.638], [-8.972, 5.524, 19.393], [-9.009, 7.748, 20.877], [-7.015, 6.512, 17.663], [-10.905, 8.772, 19.283], [-10.814, 10.954, 20.924], [-9.14, 9.951, 17.687], [-12.734, 12.139, 19.55], [-12.738, 14.354, 21.012], [-10.889, 13.163, 17.811], [-5.078, 5.568, 19.516], [-5.308, 7.777, 20.916], [-3.215, 6.669, 17.887], [-7.203, 8.758, 19.19], [-7.07, 10.948, 20.782], [-5.252, 9.786, 17.616], [-8.974, 12.106, 19.334], [-8.943, 14.28, 20.914], [-6.989, 13.328, 17.76], [-4.731, -1.626, 15.799], [-8.773, -0.354, 15.644], [0.055, -0.008, 15.449], [-3.967, 1.17, 15.48], [-8.116, 2.55, 15.533], [-3.329, 3.968, 15.532], [-7.364, 5.446, 15.434], [-2.651, 6.92, 15.479], [-4.964, 6.138, 15.294], [-7.116, -2.402, 15.289], [-9.754, 4.527, 15.313], [-2.29, -0.882, 15.296], [-6.366, 0.43, 15.266], [-1.605, 1.981, 15.276], [-5.768, 3.316, 15.284], [-0.977, 4.949, 15.289], [-4.622, 7.595, 13.29], [-6.755, -1.026, 13.29], [-9.362, 5.953, 13.29], [-2.015, 0.616, 13.29], [-6.044, 1.847, 13.29], [-1.304, 3.49, 13.29], [-5.333, 4.721, 13.29], [-10.073, 3.079, 13.29], [-2.963, 5.542, 13.365], [-6.992, 6.774, 13.365], [-7.703, 3.9, 13.365], [-2.252, 8.416, 13.365], [-4.385, -0.205, 13.365], [-9.125, -1.847, 13.365], [-3.674, 2.668, 13.365], [-8.414, 1.026, 13.365], [-2.607, 6.979, 11.232], [-6.636, 8.211, 11.232], [-7.348, 5.337, 11.232], [-11.377, 6.568, 11.232], [-4.029, 1.232, 11.232], [-8.77, -0.41, 11.232], [-3.318, 4.105, 11.232], [-8.059, 2.463, 11.232], [-10.429, 1.642, 11.195], [-4.977, 6.158, 11.195], [-5.688, 3.284, 11.195], [-9.718, 4.516, 11.195], [-4.266, 9.032, 11.195], [-9.007, 7.39, 11.195], [-1.659, 2.053, 11.195], [-6.4, 0.41, 11.195], [-10.073, 3.079, 9.112], [-4.622, 7.595, 9.112], [-5.333, 4.721, 9.112], [-9.362, 5.953, 9.112], [-2.015, 0.616, 9.112], [-6.755, -1.026, 9.112], [-1.304, 3.49, 9.112], [-6.044, 1.847, 9.112], [-8.414, 1.026, 9.131], [-2.963, 5.542, 9.131], [-3.674, 2.668, 9.131], [-7.703, 3.9, 9.131], [-2.252, 8.416, 9.131], [-6.992, 6.774, 9.131], [-9.125, -1.847, 9.131], [-4.385, -0.205, 9.131], [-8.059, 2.463, 7.021], [-2.607, 6.979, 7.021], [-3.318, 4.105, 7.021], [-7.348, 5.337, 7.021], [0.0, 0.0, 7.021], [-4.74, -1.642, 7.021], [-8.77, -0.41, 7.021], [-4.029, 1.232, 7.021], [-6.4, 0.41, 7.022], [-0.948, 4.926, 7.022], [-1.659, 2.053, 7.022], [-5.688, 3.284, 7.022], [-9.718, 4.516, 7.022], [-4.977, 6.158, 7.022], [-7.111, -2.463, 7.022], [-2.37, -0.821, 7.022]]}}, {"contact_thickness": "6 planes", "contact_strains": [0.0246, -0.0297], "area_A2": 99.64, "weight": 0.5, "values": {"electron_barrier_eV": 0.353, "hole_barrier_eV": 0.689, "work_function_of_slab_underside_eV": 4.844, "vacuum_level_change_on_adding_sheet_eV": 0.209, "rigid_work_of_separation_J_per_m2": 1.376, "spacing_between_outer_planes_A": 2.328}, "largest_force_eV_per_A": 0.027, "structure_from_learned_potential": {"cell_A": [[-1.896, 9.853, 0.0], [-9.481, -3.284, 0.0], [0.0, 0.0, 30.101]], "symbols": ["Zr", "Se", "Se", "Zr", "Se", "Se", "Zr", "Se", "Se", "Zr", "Se", "Se", "Zr", "Se", "Se", "Zr", "Se", "Se", "Zr", "Se", "Se", "Zr", "Se", "Se", "Ru", "Ru", "Ru", "Ru", "Ru", "Ru", "Ru", "Ru", "Al", "Al", "Al", "Al", "Al", "Al", "Al", "Al", "Ru", "Ru", "Ru", "Ru", "Ru", "Ru", "Ru", "Ru", "Al", "Al", "Al", "Al", "Al", "Al", "Al", "Al", "Ru", "Ru", "Ru", "Ru", "Ru", "Ru", "Ru", "Ru", "Al", "Al", "Al", "Al", "Al", "Al", "Al", "Al", "Ru", "Ru", "Ru", "Ru", "Ru", "Ru", "Ru", "Ru", "Al", "Al", "Al", "Al", "Al", "Al", "Al", "Al", "Ru", "Ru", "Ru", "Ru", "Ru", "Ru", "Ru", "Ru", "Al", "Al", "Al", "Al", "Al", "Al", "Al", "Al", "Ru", "Ru", "Ru", "Ru", "Ru", "Ru", "Ru", "Ru", "Al", "Al", "Al", "Al", "Al", "Al", "Al", "Al"], "positions_A": [[-12.83, 5.532, 21.582], [-12.79, 7.739, 23.075], [-10.924, 6.545, 19.965], [-14.653, 8.709, 21.413], [-14.632, 10.893, 23.055], [-12.756, 9.988, 19.771], [-8.94, 5.487, 21.501], [-9.004, 7.687, 23.023], [-7.012, 6.508, 19.78], [-10.905, 8.773, 21.468], [-10.816, 10.96, 23.086], [-9.099, 9.901, 19.852], [-12.722, 12.095, 21.617], [-12.754, 14.3, 23.101], [-10.861, 13.122, 19.902], [-5.113, 5.538, 21.582], [-5.272, 7.719, 23.071], [-3.216, 6.659, 19.97], [-7.161, 8.72, 21.383], [-7.05, 10.922, 22.964], [-5.275, 9.77, 19.744], [-8.966, 12.075, 21.491], [-8.947, 14.256, 23.06], [-6.982, 13.252, 19.885], [-4.714, -1.646, 17.879], [-8.771, -0.356, 17.786], [0.049, -0.003, 17.586], [-3.994, 1.18, 17.619], [-8.114, 2.537, 17.636], [-3.326, 3.993, 17.663], [-7.368, 5.429, 17.572], [-2.645, 6.93, 17.596], [-4.969, 6.143, 17.43], [-7.118, -2.422, 17.418], [-9.755, 4.531, 17.456], [-2.296, -0.86, 17.429], [-6.382, 0.428, 17.412], [-1.616, 1.993, 17.419], [-5.754, 3.303, 17.42], [-0.982, 4.948, 17.424], [-4.622, 7.595, 15.426], [-6.755, -1.026, 15.426], [-9.362, 5.953, 15.426], [-2.015, 0.616, 15.426], [-6.044, 1.847, 15.426], [-1.304, 3.49, 15.426], [-5.333, 4.721, 15.426], [-10.073, 3.079, 15.426], [-2.963, 5.542, 15.47], [-6.992, 6.774, 15.47], [-7.703, 3.9, 15.47], [-2.252, 8.416, 15.47], [-4.385, -0.205, 15.47], [-9.125, -1.847, 15.47], [-3.674, 2.668, 15.47], [-8.414, 1.026, 15.47], [-2.607, 6.979, 13.343], [-6.636, 8.211, 13.343], [-7.348, 5.337, 13.343], [-11.377, 6.568, 13.343], [-4.029, 1.232, 13.343], [-8.77, -0.41, 13.343], [-3.318, 4.105, 13.343], [-8.059, 2.463, 13.343], [-10.429, 1.642, 13.311], [-4.977, 6.158, 13.311], [-5.688, 3.284, 13.311], [-9.718, 4.516, 13.311], [-4.266, 9.032, 13.311], [-9.007, 7.39, 13.311], [-1.659, 2.053, 13.311], [-6.4, 0.41, 13.311], [-10.073, 3.079, 11.199], [-4.622, 7.595, 11.199], [-5.333, 4.721, 11.199], [-9.362, 5.953, 11.199], [-2.015, 0.616, 11.199], [-6.755, -1.026, 11.199], [-1.304, 3.49, 11.199], [-6.044, 1.847, 11.199], [-8.414, 1.026, 11.232], [-2.963, 5.542, 11.232], [-3.674, 2.668, 11.232], [-7.703, 3.9, 11.232], [-2.252, 8.416, 11.232], [-6.992, 6.774, 11.232], [-9.125, -1.847, 11.232], [-4.385, -0.205, 11.232], [-8.059, 2.463, 9.12], [-2.607, 6.979, 9.12], [-3.318, 4.105, 9.12], [-7.348, 5.337, 9.12], [0.0, 0.0, 9.12], [-4.74, -1.642, 9.12], [-8.77, -0.41, 9.12], [-4.029, 1.232, 9.12], [-6.4, 0.41, 9.083], [-0.948, 4.926, 9.083], [-1.659, 2.053, 9.083], [-5.688, 3.284, 9.083], [-9.718, 4.516, 9.083], [-4.977, 6.158, 9.083], [-7.111, -2.463, 9.083], [-2.37, -0.821, 9.083], [-6.044, 1.847, 7.0], [-10.073, 3.079, 7.0], [-1.304, 3.49, 7.0], [-5.333, 4.721, 7.0], [-9.362, 5.953, 7.0], [-4.622, 7.595, 7.0], [-6.755, -1.026, 7.0], [-2.015, 0.616, 7.0], [-4.385, -0.205, 7.03], [-8.414, 1.026, 7.03], [-9.125, -1.847, 7.03], [-3.674, 2.668, 7.03], [-7.703, 3.9, 7.03], [-2.963, 5.542, 7.03], [-6.992, 6.774, 7.03], [-2.252, 8.416, 7.03]]}, "structure_after_dft": {"cell_A": [[-1.896, 9.853, 0.0], [-9.481, -3.284, 0.0], [0.0, 0.0, 30.101]], "symbols": ["Zr", "Se", "Se", "Zr", "Se", "Se", "Zr", "Se", "Se", "Zr", "Se", "Se", "Zr", "Se", "Se", "Zr", "Se", "Se", "Zr", "Se", "Se", "Zr", "Se", "Se", "Ru", "Ru", "Ru", "Ru", "Ru", "Ru", "Ru", "Ru", "Al", "Al", "Al", "Al", "Al", "Al", "Al", "Al", "Ru", "Ru", "Ru", "Ru", "Ru", "Ru", "Ru", "Ru", "Al", "Al", "Al", "Al", "Al", "Al", "Al", "Al", "Ru", "Ru", "Ru", "Ru", "Ru", "Ru", "Ru", "Ru", "Al", "Al", "Al", "Al", "Al", "Al", "Al", "Al", "Ru", "Ru", "Ru", "Ru", "Ru", "Ru", "Ru", "Ru", "Al", "Al", "Al", "Al", "Al", "Al", "Al", "Al", "Ru", "Ru", "Ru", "Ru", "Ru", "Ru", "Ru", "Ru", "Al", "Al", "Al", "Al", "Al", "Al", "Al", "Al", "Ru", "Ru", "Ru", "Ru", "Ru", "Ru", "Ru", "Ru", "Al", "Al", "Al", "Al", "Al", "Al", "Al", "Al"], "positions_A": [[-12.798, 5.555, 21.631], [-12.798, 7.782, 23.05], [-10.947, 6.526, 19.958], [-14.683, 8.706, 21.372], [-14.617, 10.891, 23.055], [-12.764, 10.054, 19.773], [-8.953, 5.518, 21.489], [-9.002, 7.731, 22.998], [-6.997, 6.513, 19.779], [-10.894, 8.776, 21.422], [-10.805, 10.956, 23.047], [-9.134, 9.931, 19.804], [-12.722, 12.126, 21.659], [-12.726, 14.343, 23.121], [-10.887, 13.151, 19.921], [-5.08, 5.563, 21.634], [-5.3, 7.768, 23.043], [-3.216, 6.671, 20.005], [-7.196, 8.75, 21.316], [-7.08, 10.937, 22.92], [-5.248, 9.799, 19.752], [-8.966, 12.103, 21.437], [-8.944, 14.27, 23.027], [-6.963, 13.317, 19.879], [-4.733, -1.622, 17.9], [-8.77, -0.357, 17.741], [0.058, -0.007, 17.564], [-3.966, 1.169, 17.593], [-8.113, 2.548, 17.644], [-3.332, 3.975, 17.626], [-7.364, 5.441, 17.552], [-2.654, 6.923, 17.595], [-4.967, 6.14, 17.416], [-7.112, -2.408, 17.407], [-9.755, 4.524, 17.43], [-2.29, -0.877, 17.42], [-6.367, 0.435, 17.386], [-1.605, 1.982, 17.4], [-5.768, 3.314, 17.407], [-0.978, 4.952, 17.413], [-4.622, 7.595, 15.413], [-6.755, -1.026, 15.413], [-9.362, 5.953, 15.413], [-2.015, 0.616, 15.413], [-6.044, 1.847, 15.413], [-1.304, 3.49, 15.413], [-5.333, 4.721, 15.413], [-10.073, 3.079, 15.413], [-2.963, 5.542, 15.473], [-6.992, 6.774, 15.473], [-7.703, 3.9, 15.473], [-2.252, 8.416, 15.473], [-4.385, -0.205, 15.473], [-9.125, -1.847, 15.473], [-3.674, 2.668, 15.473], [-8.414, 1.026, 15.473], [-2.607, 6.979, 13.342], [-6.636, 8.211, 13.342], [-7.348, 5.337, 13.342], [-11.377, 6.568, 13.342], [-4.029, 1.232, 13.342], [-8.77, -0.41, 13.342], [-3.318, 4.105, 13.342], [-8.059, 2.463, 13.342], [-10.429, 1.642, 13.315], [-4.977, 6.158, 13.315], [-5.688, 3.284, 13.315], [-9.718, 4.516, 13.315], [-4.266, 9.032, 13.315], [-9.007, 7.39, 13.315], [-1.659, 2.053, 13.315], [-6.4, 0.41, 13.315], [-10.073, 3.079, 11.211], [-4.622, 7.595, 11.211], [-5.333, 4.721, 11.211], [-9.362, 5.953, 11.211], [-2.015, 0.616, 11.211], [-6.755, -1.026, 11.211], [-1.304, 3.49, 11.211], [-6.044, 1.847, 11.211], [-8.414, 1.026, 11.231], [-2.963, 5.542, 11.231], [-3.674, 2.668, 11.231], [-7.703, 3.9, 11.231], [-2.252, 8.416, 11.231], [-6.992, 6.774, 11.231], [-9.125, -1.847, 11.231], [-4.385, -0.205, 11.231], [-8.059, 2.463, 9.129], [-2.607, 6.979, 9.129], [-3.318, 4.105, 9.129], [-7.348, 5.337, 9.129], [0.0, 0.0, 9.129], [-4.74, -1.642, 9.129], [-8.77, -0.41, 9.129], [-4.029, 1.232, 9.129], [-6.4, 0.41, 9.112], [-0.948, 4.926, 9.112], [-1.659, 2.053, 9.112], [-5.688, 3.284, 9.112], [-9.718, 4.516, 9.112], [-4.977, 6.158, 9.112], [-7.111, -2.463, 9.112], [-2.37, -0.821, 9.112], [-6.044, 1.847, 7.017], [-10.073, 3.079, 7.017], [-1.304, 3.49, 7.017], [-5.333, 4.721, 7.017], [-9.362, 5.953, 7.017], [-4.622, 7.595, 7.017], [-6.755, -1.026, 7.017], [-2.015, 0.616, 7.017], [-4.385, -0.205, 7.037], [-8.414, 1.026, 7.037], [-9.125, -1.847, 7.037], [-3.674, 2.668, 7.037], [-7.703, 3.9, 7.037], [-2.963, 5.542, 7.037], [-6.992, 6.774, 7.037], [-2.252, 8.416, 7.037]]}}], "notes_on_the_results": {"notes": ["the sheet is chemically bound, by over 1 J/m², so mixed states may lie in its gap, and the barriers only say where the free sheet's edges would lie"]}, "run_times": ["starting structure from the learned potential PET-MAD, 2 runs (104 to 120 atoms): 63 to 65 s each on 16 vCPUs (AMD EPYC, Intel Xeon).", "r²SCAN+rVV10 relaxation in our DFT code, 2 runs (104 to 120 atoms): 200 to 397 s each on 60 vCPUs (Intel Xeon).", "r²SCAN+rVV10 single point in our DFT code, 2 runs (104 to 120 atoms): 136 to 231 s each on 60 vCPUs (AMD EPYC).", "r²SCAN+rVV10 single points on the whole and its two parts in our DFT code, 2 runs (104 to 120 atoms): 193 to 273 s each on 60 vCPUs (AMD EPYC)."]}